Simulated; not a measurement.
{"formula": "Ca3Ga2Cl8", "space_group": "C2/m", "property": "band gap", "method": {"name": "HSE06, without phonons or spin–orbit coupling, but for the values that name the coupling", "program": "dft"}, "notes": ["HSE06's band edges were sought on its k-mesh, at points where the ground state's bands lie at or near their edges, and where its own levels pointed to a narrower gap. So a place that symmetry doesn't fix is usually taken from those bands, and is only rough.", "Coordinates of k are in the reciprocal axes of the conventional cell."], "values": {"band_gap_eV": 4.97, "gap_type": "indirect", "valence_top_at": "near k = (0.31, 0.13, 0.28)", "conduction_bottom_at": "zone-boundary point k = (1, 0, 0)", "least_direct_gap_eV": 5.04, "least_direct_gap_at": "zone-boundary point k = (1, 0, 0)", "band_gap_with_spin_orbit_eV": 4.96}, "structure": {"cell": {"a": 14.646, "b": 8.025, "c": 6.927, "beta": 108.92}, "sites": [["Ca", "2a", 0, 0, 0], ["Ca", "4h", 0, 0.2579, 0.5], ["Ga", "4i", 0.2828, 0, 0.8502], ["Cl", "4i", 0.1043, 0, 0.4065], ["Cl", "4i", 0.3862, 0, 0.5669], ["Cl", "8j", 0.1089, 0.2386, 0.9016]], "relaxed_in": "r²SCAN+rVV10", "starting_structure": "a calculated one from the Alexandria database"}, "ground_state": {"method": "r²SCAN+rVV10", "program": "dft", "energy_above_hull_meV_per_atom": 101, "band_gap_eV": 4.39, "magnetic_order": "none"}, "notes_on_the_results": {"notes": ["The gap with spin–orbit coupling is HSE06's, less the 0.01 eV that the coupling takes from the gap in r²SCAN on this structure."], "on_the_method": {"known_error": "In our tests on ten ionic halides to which it gave 4 to 6 eV, HSE06 was 1.1 to 2.6 eV narrower than the measured band gap."}}, "run_times": {"this_property": ["HSE06 single point with band energies (13 atoms, 16 k-points, bands at 7 k-points): 25 s on 16 vCPUs (Intel Xeon).", "r²SCAN single point (13 atoms, 30 k-points): 13 s on 4 vCPUs (Intel Xeon).", "r²SCAN single point (13 atoms, 120 k-points): 10 s on 16 vCPUs (Intel Xeon).", "r²SCAN single point with band energies, 2 runs (13 atoms, 30 k-points): 8 s (bands at 48 k-points) and 15 s (bands at 77 k-points) on 16 vCPUs (Intel Xeon).", "r²SCAN single point with band energies (13 atoms, 30 k-points, bands at 15 k-points): 17 s on 4 vCPUs (Intel Xeon).", "r²SCAN+SOC single point with band energies (13 atoms, 30 k-points, with a search for the band edges over many further k-points): 36 s on 16 vCPUs (Intel Xeon).", "Together these used 27 vCPU-minutes.", "Of these, the runs added for a study of the band edges with spin–orbit coupling (methods run: r²SCAN, r²SCAN+SOC) used 20 vCPU-minutes.", "A calculation may also rest on runs that weren't added for it."]}}